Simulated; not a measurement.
{"formula": "Ag2AlSnS4", "space_group": "I-4", "property": "relaxed structure and formation energy", "method": {"name": "r²SCAN", "program": "dft", "known_error": "On compounds other than oxides and halides in our tests, it missed measured formation enthalpies by 0.06 eV per atom and volumes by 1.6% on average. Its competing phases and elements may have used any of our builds. Put on one zero, their energies agreed within 0.13 meV per atom in nine of ten, but about one magnetic run in fifty ended in another state."}, "notes": ["A learned potential took the relaxation's first steps, and DFT finished it. No distortion of lower symmetry was looked for, except any that an order of spins or orbitals brings, so the crystal may be unstable against one.", "The values with spin–orbit coupling rest on a further run, with no atom moved and the spins started along c. All the others leave it out.", "The hull is built from a list of measured and predicted phases of these elements, in the same method. Most of those were relaxed by a learned potential and then loosely by DFT, which in a few left the potential's cell as it was.", "In our tests the cohesive energies of 22 transition metals missed by 0.4 eV per atom on average, and a compound carries its elements' errors in proportion.", "The states at the Fermi level are averaged over about 0.1 eV.", "A label such as Ag1 counts that element's sites, in the structure's order.", "The formation energy is relative to fcc Ag, fcc Al, grey Sn and orthorhombic S₈.", "Our list of phases has no other structure of this formula, so none was compared."], "caution": "Some of these results are doubtful; see the notes after them.", "values": {"formation_energy_eV_per_atom": -0.542, "energy_above_hull_meV_per_atom": 99, "cohesive_energy_eV_per_atom": 3.59, "band_gap_eV": 0.0, "states_at_fermi_level_per_eV_per_atom": 0.16, "unenhanced_sommerfeld_coefficient_mJ_per_K2_per_mol_of_atoms": 0.37, "density_g_per_cm3": 4.27, "volume_Å3_per_atom": 23.78, "magnetic_order": "ferromagnetic", "kind_of_order_is_decided_in_this_method": false, "net_moment_μB_per_formula_unit": 0.94, "formation_energy_with_spin_orbit_eV_per_atom": -0.538, "band_gap_with_spin_orbit_eV": 0.0, "states_at_fermi_level_with_spin_orbit_per_eV_per_atom": 0.16, "dimensions_of_bonding": 3, "is_polar": false, "nearest_neighbours_Å": {"Al–S": 2.26, "Ag–S": 2.55, "Sn–S": 2.6}, "neighbours": {"Ag1": "4 S at 2.58 Å [AgS₄ tetrahedron, angles 104 to 121°]", "Ag2": "4 S at 2.55 Å [AgS₄ tetrahedron]", "Al": "4 S at 2.26 Å [AlS₄ tetrahedron]", "Sn": "4 S at 2.60 Å [SnS₄ tetrahedron]", "S": "1 Al at 2.26 Å, 2 Ag at 2.55 and 2.58 Å and 1 Sn at 2.60 Å"}, "lowest_mixture_of_other_formulas": [{"formula": "AgAlS2", "space_group": "I-42d", "share_of_atoms": 0.5, "formation_energy_eV_per_atom": -0.913, "structure_is_from": "the Materials Project"}, {"formula": "SnS2", "space_group": "P-3m1", "share_of_atoms": 0.375, "formation_energy_eV_per_atom": -0.492, "structure_is_from": "the Materials Project"}, {"formula": "Ag", "share_of_atoms": 0.125}], "energy_above_that_mixture_meV_per_atom": 99}, "structure": {"cell": {"a": 5.819, "c": 11.239}, "sites": [["Ag", "2a", 0, 0, 0], ["Ag", "2c", 0, 0.5, 0.25], ["Al", "2b", 0, 0, 0.5], ["Sn", "2d", 0, 0.5, 0.75], ["S", "8g", 0.2233, 0.2317, 0.3867]], "relaxed_in": "r²SCAN", "before_relaxation": {"source": "a calculated one from the Alexandria database", "space_group": "I-4", "cell": {"a": 5.857, "c": 11.337}, "sites": [["Ag", "2a", 0, 0, 0], ["Ag", "2c", 0, 0.5, 0.25], ["Al", "2b", 0, 0, 0.5], ["Sn", "2d", 0, 0.5, 0.75], ["S", "8g", 0.2227, 0.2327, 0.3865]]}}, "notes_on_the_results": {"notes": ["In a separate calculation of its elastic constants at 0 K, a strain lowered the structure's energy, so it came out mechanically unstable. These values are for it undistorted.", "Through its 4 S, each Ag shares corners with 4 Ag (Ag–S–Ag 104°), 4 Al and 4 Sn. Through its 4 S, Al shares corners with 8 Ag and 4 Sn. Through its 4 S, Sn shares corners with 8 Ag and 4 Al.", "The magnetic order is undecided, since a rougher run with opposed spins, which are slight within the atomic spheres, ended near or below parallel spins and wasn't followed up. DFT often gives a metal weak moments that the real one lacks, so this one's may not be real.", "It has no gap, as the valence and conduction bands overlap, by at least 0.48 eV.", "With spin–orbit coupling it has no gap, as the valence and conduction bands, of both spins together, overlap by at least 0.47 eV. Without it there is none, as they overlap by at least 0.48 eV. The two overlaps come from different k-points, so a change in them needn't all be the coupling's."]}, "run_times": {"relaxation_and_ground_state": ["The learned potential PET-MAD, first guess at the structure, which DFT may not use (8 atoms): 27 s on 4 vCPUs (AMD EPYC).", "r²SCAN single point, 6 runs (8 atoms): from 10 s (200 k-points, light settings) to 21 s (200 k-points, spin-polarised, light settings) on 4 vCPUs (AMD EPYC), summing to 94 s.", "r²SCAN single point, 3 runs (spin-polarised): from 15 s (8 atoms, 432 k-points) to 16 s (16 atoms, 108 k-points, light settings) on 16 vCPUs (AMD EPYC), summing to 46 s.", "r²SCAN relaxation, 2 runs (8 atoms, 200 k-points, 5 steps): 8 s and 14 s (spin-polarised) on 16 vCPUs (AMD EPYC).", "r²SCAN single point with band energies, 4 runs (8 atoms, 432 k-points, spin-polarised): from 13 s (bands at 13 k-points) to 37 s (bands at 543 k-points) on 16 vCPUs (AMD EPYC), summing to 86 s.", "r²SCAN single point with density of states (8 atoms, 5×5×5 k-mesh, 10×10×10 k-mesh for the density of states, spin-polarised): 15 s on 16 vCPUs (AMD EPYC).", "r²SCAN+SOC single point with density of states (8 atoms, 5×5×5 k-mesh, 10×10×10 k-mesh for the density of states): 34 s on 16 vCPUs (AMD EPYC).", "r²SCAN+SOC single point with band energies (8 atoms, 5×5×5 k-mesh, bands at 16 k-points): 17 s on 16 vCPUs (AMD EPYC).", "Together these used 67 vCPU-minutes."]}}